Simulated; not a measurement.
{"material": "amorphous Si₀.₉La₀.₁O₁.₁₉N₀.₅₁ on GaN", "family": "amorphous insulators on GaN and silicon carbide", "design": {"channel": "GaN", "host": "Si", "guest": "La", "share": 0.1, "nitrogen": 0.3}, "what": "one periodic stack of amorphous Si₀.₉La₀.₁O₁.₁₉N₀.₅₁ and GaN(0001), with two interfaces", "formula": "Ga120La5H18N147O62Si43", "method": "Quenched from the melt with the learned potential PET-MAD, and partly relaxed in r²SCAN with the channel's inner planes held. The barriers use this stack's line-up, HSE06 edges for the channel, and dielectric-dependent PBE0 edges for the vibrating glass. The channel is two mirrored halves, whose backs are capped with hydrogen and face each other across a gap.", "check_against_measurements": {"summary": "Barriers for holes were compared with 18 photoemission values from three groups, mostly of simple oxides on GaN. A change of insulator within one group's values was 0.63 eV off, against 1.03 eV for predicting no change, but among the metal oxides alone it was hardly better than predicting no change. Barriers for electrons failed the same check (1.6 eV off, no better than no change), and oxynitrides, the interface's own dipole and the other properties are unchecked.", "properties": {"barrier for holes": {"bar": "missed, with an error in a change of 0.63 eV, where 0.5 was allowed and predicting no change gives 1.03", "least_change_taken_as_resolved": "0.65 eV"}}, "failed": {"barrier for electrons": "an error in a change of 1.63 eV, against a bar of 0.50 and 1.60 for predicting no change"}}, "known_limit": "Against 12 measured cases on GaN and SiC, ten of this method's conduction edges were within about 0.8 eV, as often high as low. MgO's was about 3 eV too low, and that of an oxide of Al and Ti 1.5 eV too high. So a change in the barrier for electrons between insulators was no better than predicting none.", "caveats": ["By our own rule, a cell is partly crystallised if its cations' strongest Bragg peak is over half a perfect crystal's. Glassy ones have 0.15 to 0.4 of it, and some lie between.", "The hybrid's gaps of these glasses can miss those of real films by about 2 eV either way. Silica's is 9.9 eV against a measured 8.9 (Afanas'ev and Stesmans, 2000), and MgO's barriers on GaN are 2.3 eV for holes and 0.1 for electrons, against a measured 1.2 and 2.8 (Supardan and colleagues, 2019)."], "against_photoemission": "This very pair wasn't compared. In the check's SiO₂ on GaN, the barrier for holes is within 0.1 eV of the median of 2 series of measurements (whose values span 1.2 eV). Nitrogen moves the valence edge, and this design may miss by another amount.", "quench_ps": 13.8, "partly_crystallised": false, "strongest_bragg_peak_of_the_cations": 0.191, "barriers_ev": {"electrons": 2.417, "holes": 0.97}, "r2scan_gap_at_one_k_point_ev": 1.236, "largest_force_left_ev_angstrom": 0.11, "structure_from_learned_potential": {"lattice_angstrom": [[9.567, 5.524, 0.0], [-9.567, 5.524, 0.0], [0.0, 0.0, 47.611]], "sites_fractional": [["Ga", 0.98, 0.4883, 0.589], ["Ga", 0.1842, 0.8441, 0.5946], ["Ga", 0.0021, 0.9937, 0.5908], ["Ga", 0.1685, 0.3307, 0.588], ["Ga", 0.3318, 0.663, 0.5889], ["Ga", 0.3425, 0.1709, 0.5861], ["Ga", 0.4992, 0.4992, 0.5947], ["Ga", 0.666, 0.8313, 0.5886], ["Ga", 0.5201, 0.0128, 0.5877], ["Ga", 0.6878, 0.3427, 0.5871], ["Ga", 0.8354, 0.6691, 0.5912], ["Ga", 0.8438, 0.1647, 0.5832], ["N", 0.1616, 0.6655, 0.5795], ["N", 0.3436, 0.004, 0.5766], ["N", 0.1714, 0.1622, 0.5759], ["N", 0.3368, 0.4966, 0.5762], ["N", 0.4991, 0.8345, 0.576], ["N", 0.5109, 0.3385, 0.5784], ["N", 0.6628, 0.6622, 0.5772], ["N", 0.8371, 0.9935, 0.5746], ["N", 0.6816, 0.1734, 0.5719], ["N", 0.8369, 0.5152, 0.5722], ["N", 0.0126, 0.8353, 0.578], ["N", 0.007, 0.3375, 0.5744], ["Ga", 0.1651, 0.6672, 0.5364], ["Ga", 0.3334, 0.9989, 0.5349], ["Ga", 0.166, 0.1652, 0.5345], ["Ga", 0.3349, 0.4997, 0.5352], ["Ga", 0.5, 0.8333, 0.5349], ["Ga", 0.5027, 0.3362, 0.5354], ["Ga", 0.6661, 0.6647, 0.5359], ["Ga", 0.8336, 0.9976, 0.5339], ["Ga", 0.6676, 0.1674, 0.5326], ["Ga", 0.8342, 0.5026, 0.5332], ["Ga", 0.0018, 0.8327, 0.5363], ["Ga", 0.0016, 0.3353, 0.5337], ["N", 0.0, 0.5, 0.5213], ["N", 0.1667, 0.8333, 0.5213], ["N", 0.0, 0.0, 0.5213], ["N", 0.1667, 0.3333, 0.5213], ["N", 0.3333, 0.6667, 0.5213], ["N", 0.3333, 0.1667, 0.5213], ["N", 0.5, 0.5, 0.5213], ["N", 0.6667, 0.8333, 0.5213], ["N", 0.5, 0.0, 0.5213], ["N", 0.6667, 0.3333, 0.5213], ["N", 0.8333, 0.6667, 0.5213], ["N", 0.8333, 0.1667, 0.5213], ["Ga", 0.0, 0.5, 0.4802], ["Ga", 0.1667, 0.8333, 0.4802], ["Ga", 0.0, 0.0, 0.4802], ["Ga", 0.1667, 0.3333, 0.4802], ["Ga", 0.3333, 0.6667, 0.4802], ["Ga", 0.3333, 0.1667, 0.4802], ["Ga", 0.5, 0.5, 0.4802], ["Ga", 0.6667, 0.8333, 0.4802], ["Ga", 0.5, 0.0, 0.4802], ["Ga", 0.6667, 0.3333, 0.4802], ["Ga", 0.8333, 0.6667, 0.4802], ["Ga", 0.8333, 0.1667, 0.4802], ["N", 0.1667, 0.6667, 0.4668], ["N", 0.3333, 1.0, 0.4668], ["N", 0.1667, 0.1667, 0.4668], ["N", 0.3333, 0.5, 0.4668], ["N", 0.5, 0.8333, 0.4668], ["N", 0.5, 0.3333, 0.4668], ["N", 0.6667, 0.6667, 0.4668], ["N", 0.8333, 1.0, 0.4668], ["N", 0.6667, 0.1667, 0.4668], ["N", 0.8333, 0.5, 0.4668], ["N", 0.0, 0.8333, 0.4668], ["N", 1.0, 0.3333, 0.4668], ["Ga", 0.1667, 0.6667, 0.4257], ["Ga", 0.3333, 1.0, 0.4257], ["Ga", 0.1667, 0.1667, 0.4257], ["Ga", 0.3333, 0.5, 0.4257], ["Ga", 0.5, 0.8333, 0.4257], ["Ga", 0.5, 0.3333, 0.4257], ["Ga", 0.6667, 0.6667, 0.4257], ["Ga", 0.8333, 1.0, 0.4257], ["Ga", 0.6667, 0.1667, 0.4257], ["Ga", 0.8333, 0.5, 0.4257], ["Ga", 0.0, 0.8333, 0.4257], ["Ga", 1.0, 0.3333, 0.4257], ["N", 0.0, 0.5, 0.4122], ["N", 0.1667, 0.8333, 0.4122], ["N", 0.0, 0.0, 0.4122], ["N", 0.1667, 0.3333, 0.4122], ["N", 0.3333, 0.6667, 0.4122], ["N", 0.3333, 0.1667, 0.4122], ["N", 0.5, 0.5, 0.4122], ["N", 0.6667, 0.8333, 0.4122], ["N", 0.5, 0.0, 0.4122], ["N", 0.6667, 0.3333, 0.4122], ["N", 0.8333, 0.6667, 0.4122], ["N", 0.8333, 0.1667, 0.4122], ["Ga", 0.0, 0.5, 0.3711], ["Ga", 0.1667, 0.8333, 0.3711], ["Ga", 0.0, 0.0, 0.3711], ["Ga", 0.1667, 0.3333, 0.3711], ["Ga", 0.3333, 0.6667, 0.3711], ["Ga", 0.3333, 0.1667, 0.3711], ["Ga", 0.5, 0.5, 0.3711], ["Ga", 0.6667, 0.8333, 0.3711], ["Ga", 0.5, 0.0, 0.3711], ["Ga", 0.6667, 0.3333, 0.3711], ["Ga", 0.8333, 0.6667, 0.3711], ["Ga", 0.8333, 0.1667, 0.3711], ["N", 0.1667, 0.6667, 0.3577], ["N", 0.3333, 1.0, 0.3577], ["N", 0.1667, 0.1667, 0.3577], ["N", 0.3333, 0.5, 0.3577], ["N", 0.5, 0.8333, 0.3577], ["N", 0.5, 0.3333, 0.3577], ["N", 0.6667, 0.6667, 0.3577], ["N", 0.8333, 1.0, 0.3577], ["N", 0.6667, 0.1667, 0.3577], ["N", 0.8333, 0.5, 0.3577], ["N", 0.0, 0.8333, 0.3577], ["N", 1.0, 0.3333, 0.3577], ["H", 0.3333, 1.0, 0.3362], ["H", 0.1667, 0.1667, 0.3362], ["H", 0.3333, 0.5, 0.3362], ["H", 0.5, 0.8333, 0.3362], ["H", 0.6667, 0.6667, 0.3362], ["H", 0.6667, 0.1667, 0.3362], ["H", 0.8333, 0.5, 0.3362], ["H", 0.0, 0.8333, 0.3362], ["H", 1.0, 0.3333, 0.3362], ["Ga", 0.9741, 0.484, 0.9998], ["Ga", 0.1589, 0.8248, 0.0071], ["Ga", 0.9955, 0.996, 0.9977], ["Ga", 0.1684, 0.3305, 0.9995], ["Ga", 0.3285, 0.6651, 0.9974], ["Ga", 0.3363, 0.1635, 0.0035], ["Ga", 0.5075, 0.4966, 0.9992], ["Ga", 0.6619, 0.831, 0.9995], ["Ga", 0.5078, 0.0139, 0.0006], ["Ga", 0.6521, 0.3458, 0.9945], ["Ga", 0.8271, 0.6675, 0.9988], ["Ga", 0.8327, 0.1699, 0.0061], ["N", 0.1536, 0.6538, 0.0123], ["N", 0.3283, 0.9917, 0.0135], ["N", 0.1645, 0.1602, 0.0128], ["N", 0.3363, 0.5006, 0.011], ["N", 0.4951, 0.8362, 0.0119], ["N", 0.4901, 0.3256, 0.0165], ["N", 0.6652, 0.6718, 0.0144], ["N", 0.8318, 0.0001, 0.0126], ["N", 0.6714, 0.1756, 0.0145], ["N", 0.8232, 0.5024, 0.0141], ["N", 0.9972, 0.8342, 0.0138], ["N", 0.0033, 0.3348, 0.0136], ["Ga", 0.1651, 0.6628, 0.0547], ["Ga", 0.3342, 0.0004, 0.0556], ["Ga", 0.1662, 0.1657, 0.0543], ["Ga", 0.3353, 0.5002, 0.0532], ["Ga", 0.4997, 0.8335, 0.0536], ["Ga", 0.5008, 0.3335, 0.0556], ["Ga", 0.6666, 0.6667, 0.0545], ["Ga", 0.8329, 0.9985, 0.0546], ["Ga", 0.6665, 0.1691, 0.0549], ["Ga", 0.8307, 0.4999, 0.0541], ["Ga", 0.997, 0.8329, 0.055], ["Ga", 0.0018, 0.3349, 0.0551], ["N", 0.0, 0.5, 0.068], ["N", 0.1667, 0.8333, 0.068], ["N", 0.0, 0.0, 0.068], ["N", 0.1667, 0.3333, 0.068], ["N", 0.3333, 0.6667, 0.068], ["N", 0.3333, 0.1667, 0.068], ["N", 0.5, 0.5, 0.068], ["N", 0.6667, 0.8333, 0.068], ["N", 0.5, 0.0, 0.068], ["N", 0.6667, 0.3333, 0.068], ["N", 0.8333, 0.6667, 0.068], ["N", 0.8333, 0.1667, 0.068], ["Ga", 0.0, 0.5, 0.1091], ["Ga", 0.1667, 0.8333, 0.1091], ["Ga", 0.0, 0.0, 0.1091], ["Ga", 0.1667, 0.3333, 0.1091], ["Ga", 0.3333, 0.6667, 0.1091], ["Ga", 0.3333, 0.1667, 0.1091], ["Ga", 0.5, 0.5, 0.1091], ["Ga", 0.6667, 0.8333, 0.1091], ["Ga", 0.5, 0.0, 0.1091], ["Ga", 0.6667, 0.3333, 0.1091], ["Ga", 0.8333, 0.6667, 0.1091], ["Ga", 0.8333, 0.1667, 0.1091], ["N", 0.1667, 0.6667, 0.1225], ["N", 0.3333, 1.0, 0.1225], ["N", 0.1667, 0.1667, 0.1225], ["N", 0.3333, 0.5, 0.1225], ["N", 0.5, 0.8333, 0.1225], ["N", 0.5, 0.3333, 0.1225], ["N", 0.6667, 0.6667, 0.1225], ["N", 0.8333, 1.0, 0.1225], ["N", 0.6667, 0.1667, 0.1225], ["N", 0.8333, 0.5, 0.1225], ["N", 0.0, 0.8333, 0.1225], ["N", 1.0, 0.3333, 0.1225], ["Ga", 0.1667, 0.6667, 0.1637], ["Ga", 0.3333, 1.0, 0.1637], ["Ga", 0.1667, 0.1667, 0.1637], ["Ga", 0.3333, 0.5, 0.1637], ["Ga", 0.5, 0.8333, 0.1637], ["Ga", 0.5, 0.3333, 0.1637], ["Ga", 0.6667, 0.6667, 0.1637], ["Ga", 0.8333, 1.0, 0.1637], ["Ga", 0.6667, 0.1667, 0.1637], ["Ga", 0.8333, 0.5, 0.1637], ["Ga", 0.0, 0.8333, 0.1637], ["Ga", 1.0, 0.3333, 0.1637], ["N", 0.0, 0.5, 0.1771], ["N", 0.1667, 0.8333, 0.1771], ["N", 0.0, 0.0, 0.1771], ["N", 0.1667, 0.3333, 0.1771], ["N", 0.3333, 0.6667, 0.1771], ["N", 0.3333, 0.1667, 0.1771], ["N", 0.5, 0.5, 0.1771], ["N", 0.6667, 0.8333, 0.1771], ["N", 0.5, 0.0, 0.1771], ["N", 0.6667, 0.3333, 0.1771], ["N", 0.8333, 0.6667, 0.1771], ["N", 0.8333, 0.1667, 0.1771], ["Ga", 0.0, 0.5, 0.2182], ["Ga", 0.1667, 0.8333, 0.2182], ["Ga", 0.0, 0.0, 0.2182], ["Ga", 0.1667, 0.3333, 0.2182], ["Ga", 0.3333, 0.6667, 0.2182], ["Ga", 0.3333, 0.1667, 0.2182], ["Ga", 0.5, 0.5, 0.2182], ["Ga", 0.6667, 0.8333, 0.2182], ["Ga", 0.5, 0.0, 0.2182], ["Ga", 0.6667, 0.3333, 0.2182], ["Ga", 0.8333, 0.6667, 0.2182], ["Ga", 0.8333, 0.1667, 0.2182], ["N", 0.1667, 0.6667, 0.2316], ["N", 0.3333, 1.0, 0.2316], ["N", 0.1667, 0.1667, 0.2316], ["N", 0.3333, 0.5, 0.2316], ["N", 0.5, 0.8333, 0.2316], ["N", 0.5, 0.3333, 0.2316], ["N", 0.6667, 0.6667, 0.2316], ["N", 0.8333, 1.0, 0.2316], ["N", 0.6667, 0.1667, 0.2316], ["N", 0.8333, 0.5, 0.2316], ["N", 0.0, 0.8333, 0.2316], ["N", 1.0, 0.3333, 0.2316], ["H", 0.3333, 1.0, 0.2531], ["H", 0.1667, 0.1667, 0.2531], ["H", 0.3333, 0.5, 0.2531], ["H", 0.5, 0.8333, 0.2531], ["H", 0.6667, 0.6667, 0.2531], ["H", 0.6667, 0.1667, 0.2531], ["H", 0.8333, 0.5, 0.2531], ["H", 0.0, 0.8333, 0.2531], ["H", 1.0, 0.3333, 0.2531], ["Si", 0.9556, 0.8403, 0.9402], ["Si", 0.4302, 0.3364, 0.6578], ["O", 0.6316, 0.6119, 0.9191], ["O", 0.4413, 0.5683, 0.755], ["O", 0.6654, 0.0149, 0.7652], ["O", 0.6092, 0.0098, 0.9569], ["Si", 0.4397, 0.2127, 0.7613], ["Si", 0.1095, 0.1534, 0.9445], ["O", 0.6069, 0.7844, 0.7195], ["La", 0.2562, 0.7223, 0.9204], ["Si", 0.5758, 0.0695, 0.8399], ["N", 0.9106, 0.2117, 0.8725], ["Si", 0.618, 0.4322, 0.715], ["La", 0.8435, 0.5078, 0.6627], ["N", 0.8486, 0.4484, 0.7711], ["O", 0.1607, 0.322, 0.7174], ["N", 0.9904, 0.9922, 0.9577], ["O", 0.3186, 0.0996, 0.7399], ["O", 0.8715, 0.8524, 0.7331], ["Si", 0.7343, 0.6951, 0.893], ["N", 0.6987, 0.2069, 0.8155], ["O", 0.4197, 0.2094, 0.6377], ["Si", 0.2203, 0.0188, 0.8004], ["Si", 0.4359, 0.0668, 0.6435], ["Si", 0.1633, 0.6769, 0.7139], ["O", 0.2483, 0.9747, 0.692], ["O", 0.9868, 0.0855, 0.8199], ["N", 0.767, 0.2596, 0.6674], ["Si", 0.2606, 0.0238, 0.9235], ["N", 0.5764, 0.0967, 0.6236], ["Si", 0.2865, 0.0053, 0.8625], ["Si", 0.7019, 0.5649, 0.9448], ["N", 0.3054, 0.6531, 0.7219], ["Si", 0.8955, 0.8225, 0.6488], ["Si", 0.8688, 0.3229, 0.8861], ["N", 0.904, 0.8067, 0.8243], ["O", 0.7571, 0.4798, 0.9262], ["O", 0.9645, 0.001, 0.8704], ["O", 0.173, 0.805, 0.7334], ["Si", 0.5412, 0.1042, 0.9435], ["O", 0.7433, 0.3321, 0.8691], ["Si", 0.6536, 0.108, 0.6817], ["N", 0.3934, 0.9961, 0.9274], ["O", 0.1178, 0.8686, 0.9316], ["N", 0.5578, 0.1557, 0.7625], ["N", 0.4431, 0.467, 0.6359], ["Si", 0.0035, 0.9717, 0.8389], ["La", 0.0993, 0.3334, 0.8394], ["O", 0.4964, 0.46, 0.7987], ["O", 0.6936, 0.6008, 0.7114], ["Si", 0.8816, 0.6647, 0.8416], ["O", 0.6779, 0.2248, 0.9274], ["La", 0.9263, 0.7078, 0.7754], ["O", 0.3574, 0.7332, 0.7763], ["Si", 0.5843, 0.0526, 0.74], ["O", 0.6643, 0.7735, 0.8749], ["Si", 0.1805, 0.8588, 0.667], ["O", 0.7033, 0.6474, 0.7692], ["O", 0.1352, 0.2865, 0.9624], ["Si", 0.6115, 0.0919, 0.7896], ["O", 0.25, 0.0611, 0.8905], ["O", 0.1903, 0.5832, 0.8744], ["O", 0.6567, 0.9715, 0.6701], ["O", 0.2587, 0.8952, 0.7919], ["O", 0.0156, 0.8097, 0.6679], ["Si", 0.0719, 0.3181, 0.7449], ["O", 0.231, 0.4611, 0.6703], ["O", 0.511, 0.1606, 0.9732], ["O", 0.6882, 0.1129, 0.7146], ["O", 0.9275, 0.3083, 0.7341], ["Si", 0.2938, 0.9629, 0.7235], ["O", 0.5328, 0.3466, 0.8436], ["N", 0.5189, 0.3786, 0.7454], ["O", 0.1751, 0.7156, 0.6806], ["Si", 0.4186, 0.325, 0.8192], ["O", 0.291, 0.3221, 0.8343], ["Si", 0.9277, 0.0936, 0.8925], ["O", 0.291, 0.2678, 0.6773], ["O", 0.4514, 0.0892, 0.8529], ["O", 0.8814, 0.8059, 0.9088], ["Si", 0.3476, 0.8231, 0.8022], ["O", 0.4329, 0.9437, 0.7265], ["Si", 0.6934, 0.4339, 0.8534], ["Si", 0.4562, 0.71, 0.7048], ["Si", 0.75, 0.22, 0.6334], ["Si", 0.1813, 0.6952, 0.8552], ["O", 0.6159, 0.9867, 0.863], ["Si", 0.8181, 0.3806, 0.9352], ["Si", 0.3616, 0.5563, 0.649], ["O", 0.8493, 0.1472, 0.6249], ["O", 0.4925, 0.0747, 0.6757], ["Si", 0.3165, 0.6017, 0.7564], ["N", 0.478, 0.6922, 0.6713], ["O", 0.2662, 0.8497, 0.8706], ["O", 0.1224, 0.2702, 0.6242], ["O", 0.0374, 0.1924, 0.7648], ["N", 0.597, 0.4603, 0.9698], ["N", 0.835, 0.6702, 0.6304], ["N", 0.76, 0.5964, 0.8686], ["Si", 0.6515, 0.9117, 0.9379], ["O", 0.0611, 0.1672, 0.9132], ["O", 0.5595, 0.3825, 0.6819], ["Si", 0.7522, 0.7713, 0.7106], ["O", 0.8531, 0.381, 0.9685], ["O", 0.167, 0.4665, 0.7621], ["O", 0.0857, 0.9653, 0.7802], ["O", 0.3108, 0.6256, 0.6262], ["N", 0.777, 0.8132, 0.6749], ["O", 0.0049, 0.5557, 0.7203], ["Si", 0.1707, 0.3069, 0.6841], ["Si", 0.6431, 0.8272, 0.6593], ["N", 0.5075, 0.9568, 0.8113], ["N", 0.8228, 0.3816, 0.6179], ["Si", 0.6387, 0.8958, 0.8869], ["O", 0.5224, 0.83, 0.9131], ["O", 0.9795, 0.4052, 0.8147], ["N", 0.7701, 0.9943, 0.9104], ["N", 0.271, 0.9193, 0.6362], ["O", 0.7467, 0.3982, 0.7166], ["N", 0.854, 0.6981, 0.9598], ["N", 0.1803, 0.006, 0.836], ["O", 0.2562, 0.1466, 0.942], ["O", 0.2995, 0.673, 0.9604], ["O", 0.2624, 0.7082, 0.8258], ["Si", 0.548, 0.5197, 0.7679], ["La", 0.8811, 0.9853, 0.7774], ["O", 0.0179, 0.1865, 0.6725], ["Si", 0.8755, 0.42, 0.7384], ["N", 0.9499, 0.4175, 0.9133], ["Si", 0.8342, 0.3909, 0.8054], ["O", 0.0299, 0.6776, 0.8504], ["O", 0.6433, 0.8141, 0.6264], ["N", 0.9687, 0.9824, 0.631], ["Si", 0.9906, 0.1424, 0.6394], ["N", 0.3646, 0.1874, 0.7942], ["N", 0.7965, 0.5041, 0.8234], ["O", 0.6653, 0.8151, 0.9608]]}, "structure_after_r2scan": {"lattice_angstrom": [[9.567, 5.524, 0.0], [-9.567, 5.524, 0.0], [0.0, 0.0, 47.611]], "sites_fractional": [["Ga", 0.9768, 0.4862, 0.5892], ["Ga", 0.1794, 0.8423, 0.5945], ["Ga", 0.9982, 0.9923, 0.5906], ["Ga", 0.1648, 0.3293, 0.5886], ["Ga", 0.3265, 0.6603, 0.5894], ["Ga", 0.3392, 0.17, 0.5869], ["Ga", 0.4941, 0.4976, 0.595], ["Ga", 0.6611, 0.8295, 0.5879], ["Ga", 0.5145, 0.0104, 0.5878], ["Ga", 0.6843, 0.3416, 0.5872], ["Ga", 0.8319, 0.6669, 0.5906], ["Ga", 0.8395, 0.1629, 0.5835], ["N", 0.1577, 0.664, 0.5792], ["N", 0.3396, 0.0032, 0.5766], ["N", 0.1684, 0.1615, 0.5761], ["N", 0.3331, 0.495, 0.5763], ["N", 0.4932, 0.8321, 0.5758], ["N", 0.5076, 0.3378, 0.5786], ["N", 0.6591, 0.6608, 0.577], ["N", 0.8331, 0.9924, 0.5745], ["N", 0.6775, 0.1714, 0.5722], ["N", 0.8343, 0.5126, 0.572], ["N", 0.0089, 0.8342, 0.5777], ["N", 0.0031, 0.3354, 0.5745], ["Ga", 0.1645, 0.6669, 0.5364], ["Ga", 0.333, 0.999, 0.535], ["Ga", 0.166, 0.1653, 0.5348], ["Ga", 0.3345, 0.4996, 0.5353], ["Ga", 0.4989, 0.8329, 0.5348], ["Ga", 0.5021, 0.3361, 0.5355], ["Ga", 0.6655, 0.6644, 0.5358], ["Ga", 0.8333, 0.9977, 0.5339], ["Ga", 0.6674, 0.1672, 0.5328], ["Ga", 0.8341, 0.5025, 0.5331], ["Ga", 0.0015, 0.8327, 0.5362], ["Ga", 0.0013, 0.3351, 0.5339], ["N", 0.0, 0.5, 0.5213], ["N", 0.1667, 0.8333, 0.5213], ["N", 0.0, 0.0, 0.5213], ["N", 0.1667, 0.3333, 0.5213], ["N", 0.3333, 0.6667, 0.5213], ["N", 0.3333, 0.1667, 0.5213], ["N", 0.5, 0.5, 0.5213], ["N", 0.6667, 0.8333, 0.5213], ["N", 0.5, 0.0, 0.5213], ["N", 0.6667, 0.3333, 0.5213], ["N", 0.8333, 0.6667, 0.5213], ["N", 0.8333, 0.1667, 0.5213], ["Ga", 0.0, 0.5, 0.4802], ["Ga", 0.1667, 0.8333, 0.4802], ["Ga", 0.0, 0.0, 0.4802], ["Ga", 0.1667, 0.3333, 0.4802], ["Ga", 0.3333, 0.6667, 0.4802], ["Ga", 0.3333, 0.1667, 0.4802], ["Ga", 0.5, 0.5, 0.4802], ["Ga", 0.6667, 0.8333, 0.4802], ["Ga", 0.5, 0.0, 0.4802], ["Ga", 0.6667, 0.3333, 0.4802], ["Ga", 0.8333, 0.6667, 0.4802], ["Ga", 0.8333, 0.1667, 0.4802], ["N", 0.1667, 0.6667, 0.4668], ["N", 0.3333, 1.0, 0.4668], ["N", 0.1667, 0.1667, 0.4668], ["N", 0.3333, 0.5, 0.4668], ["N", 0.5, 0.8333, 0.4668], ["N", 0.5, 0.3333, 0.4668], ["N", 0.6667, 0.6667, 0.4668], ["N", 0.8333, 1.0, 0.4668], ["N", 0.6667, 0.1667, 0.4668], ["N", 0.8333, 0.5, 0.4668], ["N", 0.0, 0.8333, 0.4668], ["N", 1.0, 0.3333, 0.4668], ["Ga", 0.1667, 0.6667, 0.4257], ["Ga", 0.3333, 1.0, 0.4257], ["Ga", 0.1667, 0.1667, 0.4257], ["Ga", 0.3333, 0.5, 0.4257], ["Ga", 0.5, 0.8333, 0.4257], ["Ga", 0.5, 0.3333, 0.4257], ["Ga", 0.6667, 0.6667, 0.4257], ["Ga", 0.8333, 1.0, 0.4257], ["Ga", 0.6667, 0.1667, 0.4257], ["Ga", 0.8333, 0.5, 0.4257], ["Ga", 0.0, 0.8333, 0.4257], ["Ga", 1.0, 0.3333, 0.4257], ["N", 0.0, 0.5, 0.4122], ["N", 0.1667, 0.8333, 0.4122], ["N", 0.0, 0.0, 0.4122], ["N", 0.1667, 0.3333, 0.4122], ["N", 0.3333, 0.6667, 0.4122], ["N", 0.3333, 0.1667, 0.4122], ["N", 0.5, 0.5, 0.4122], ["N", 0.6667, 0.8333, 0.4122], ["N", 0.5, 0.0, 0.4122], ["N", 0.6667, 0.3333, 0.4122], ["N", 0.8333, 0.6667, 0.4122], ["N", 0.8333, 0.1667, 0.4122], ["Ga", 0.0, 0.5, 0.3711], ["Ga", 0.1667, 0.8333, 0.3711], ["Ga", 0.0, 0.0, 0.3711], ["Ga", 0.1667, 0.3333, 0.3711], ["Ga", 0.3333, 0.6667, 0.3711], ["Ga", 0.3333, 0.1667, 0.3711], ["Ga", 0.5, 0.5, 0.3711], ["Ga", 0.6667, 0.8333, 0.3711], ["Ga", 0.5, 0.0, 0.3711], ["Ga", 0.6667, 0.3333, 0.3711], ["Ga", 0.8333, 0.6667, 0.3711], ["Ga", 0.8333, 0.1667, 0.3711], ["N", 0.1667, 0.6667, 0.3577], ["N", 0.3333, 1.0, 0.3577], ["N", 0.1667, 0.1667, 0.3577], ["N", 0.3333, 0.5, 0.3577], ["N", 0.5, 0.8333, 0.3577], ["N", 0.5, 0.3333, 0.3577], ["N", 0.6667, 0.6667, 0.3577], ["N", 0.8333, 1.0, 0.3577], ["N", 0.6667, 0.1667, 0.3577], ["N", 0.8333, 0.5, 0.3577], ["N", 0.0, 0.8333, 0.3577], ["N", 1.0, 0.3333, 0.3577], ["H", 0.3333, 1.0, 0.3362], ["H", 0.1667, 0.1667, 0.3362], ["H", 0.3333, 0.5, 0.3362], ["H", 0.5, 0.8333, 0.3362], ["H", 0.6667, 0.6667, 0.3362], ["H", 0.6667, 0.1667, 0.3362], ["H", 0.8333, 0.5, 0.3362], ["H", 0.0, 0.8333, 0.3362], ["H", 1.0, 0.3333, 0.3362], ["Ga", 0.9773, 0.4841, 0.9996], ["Ga", 0.1589, 0.8247, 0.0072], ["Ga", 0.9972, 0.9998, 0.9969], ["Ga", 0.1692, 0.331, 0.9988], ["Ga", 0.3298, 0.6667, 0.9982], ["Ga", 0.3422, 0.1626, 0.0015], ["Ga", 0.5109, 0.4957, 0.9989], ["Ga", 0.6634, 0.8341, 0.999], ["Ga", 0.5043, 0.0119, 0.0009], ["Ga", 0.6565, 0.3477, 0.996], ["Ga", 0.83, 0.6718, 0.9993], ["Ga", 0.8336, 0.1741, 0.004], ["N", 0.1537, 0.6539, 0.0129], ["N", 0.3269, 0.9896, 0.0148], ["N", 0.1692, 0.1621, 0.0119], ["N", 0.338, 0.5008, 0.0107], ["N", 0.4972, 0.838, 0.0123], ["N", 0.4912, 0.3264, 0.0168], ["N", 0.6652, 0.6734, 0.0142], ["N", 0.8325, 0.0037, 0.0123], ["N", 0.6702, 0.1772, 0.0137], ["N", 0.8281, 0.5055, 0.0142], ["N", 0.999, 0.8381, 0.0139], ["N", 0.0047, 0.3348, 0.0139], ["Ga", 0.1648, 0.6627, 0.0546], ["Ga", 0.3337, 0.0004, 0.0558], ["Ga", 0.1673, 0.1658, 0.0534], ["Ga", 0.3353, 0.4997, 0.0529], ["Ga", 0.5001, 0.8338, 0.0536], ["Ga", 0.5, 0.3332, 0.0556], ["Ga", 0.6662, 0.6671, 0.0542], ["Ga", 0.833, 0.9995, 0.054], ["Ga", 0.6669, 0.1695, 0.0545], ["Ga", 0.8317, 0.5004, 0.0541], ["Ga", 0.9975, 0.8338, 0.0549], ["Ga", 0.0017, 0.3344, 0.0549], ["N", 0.0, 0.5, 0.068], ["N", 0.1667, 0.8333, 0.068], ["N", 0.0, 0.0, 0.068], ["N", 0.1667, 0.3333, 0.068], ["N", 0.3333, 0.6667, 0.068], ["N", 0.3333, 0.1667, 0.068], ["N", 0.5, 0.5, 0.068], ["N", 0.6667, 0.8333, 0.068], ["N", 0.5, 0.0, 0.068], ["N", 0.6667, 0.3333, 0.068], ["N", 0.8333, 0.6667, 0.068], ["N", 0.8333, 0.1667, 0.068], ["Ga", 0.0, 0.5, 0.1091], ["Ga", 0.1667, 0.8333, 0.1091], ["Ga", 0.0, 0.0, 0.1091], ["Ga", 0.1667, 0.3333, 0.1091], ["Ga", 0.3333, 0.6667, 0.1091], ["Ga", 0.3333, 0.1667, 0.1091], ["Ga", 0.5, 0.5, 0.1091], ["Ga", 0.6667, 0.8333, 0.1091], ["Ga", 0.5, 0.0, 0.1091], ["Ga", 0.6667, 0.3333, 0.1091], ["Ga", 0.8333, 0.6667, 0.1091], ["Ga", 0.8333, 0.1667, 0.1091], ["N", 0.1667, 0.6667, 0.1225], ["N", 0.3333, 1.0, 0.1225], ["N", 0.1667, 0.1667, 0.1225], ["N", 0.3333, 0.5, 0.1225], ["N", 0.5, 0.8333, 0.1225], ["N", 0.5, 0.3333, 0.1225], ["N", 0.6667, 0.6667, 0.1225], ["N", 0.8333, 1.0, 0.1225], ["N", 0.6667, 0.1667, 0.1225], ["N", 0.8333, 0.5, 0.1225], ["N", 0.0, 0.8333, 0.1225], ["N", 1.0, 0.3333, 0.1225], ["Ga", 0.1667, 0.6667, 0.1637], ["Ga", 0.3333, 1.0, 0.1637], ["Ga", 0.1667, 0.1667, 0.1637], ["Ga", 0.3333, 0.5, 0.1637], ["Ga", 0.5, 0.8333, 0.1637], ["Ga", 0.5, 0.3333, 0.1637], ["Ga", 0.6667, 0.6667, 0.1637], ["Ga", 0.8333, 1.0, 0.1637], ["Ga", 0.6667, 0.1667, 0.1637], ["Ga", 0.8333, 0.5, 0.1637], ["Ga", 0.0, 0.8333, 0.1637], ["Ga", 1.0, 0.3333, 0.1637], ["N", 0.0, 0.5, 0.1771], ["N", 0.1667, 0.8333, 0.1771], ["N", 0.0, 0.0, 0.1771], ["N", 0.1667, 0.3333, 0.1771], ["N", 0.3333, 0.6667, 0.1771], ["N", 0.3333, 0.1667, 0.1771], ["N", 0.5, 0.5, 0.1771], ["N", 0.6667, 0.8333, 0.1771], ["N", 0.5, 0.0, 0.1771], ["N", 0.6667, 0.3333, 0.1771], ["N", 0.8333, 0.6667, 0.1771], ["N", 0.8333, 0.1667, 0.1771], ["Ga", 0.0, 0.5, 0.2182], ["Ga", 0.1667, 0.8333, 0.2182], ["Ga", 0.0, 0.0, 0.2182], ["Ga", 0.1667, 0.3333, 0.2182], ["Ga", 0.3333, 0.6667, 0.2182], ["Ga", 0.3333, 0.1667, 0.2182], ["Ga", 0.5, 0.5, 0.2182], ["Ga", 0.6667, 0.8333, 0.2182], ["Ga", 0.5, 0.0, 0.2182], ["Ga", 0.6667, 0.3333, 0.2182], ["Ga", 0.8333, 0.6667, 0.2182], ["Ga", 0.8333, 0.1667, 0.2182], ["N", 0.1667, 0.6667, 0.2316], ["N", 0.3333, 1.0, 0.2316], ["N", 0.1667, 0.1667, 0.2316], ["N", 0.3333, 0.5, 0.2316], ["N", 0.5, 0.8333, 0.2316], ["N", 0.5, 0.3333, 0.2316], ["N", 0.6667, 0.6667, 0.2316], ["N", 0.8333, 1.0, 0.2316], ["N", 0.6667, 0.1667, 0.2316], ["N", 0.8333, 0.5, 0.2316], ["N", 0.0, 0.8333, 0.2316], ["N", 1.0, 0.3333, 0.2316], ["H", 0.3333, 1.0, 0.2531], ["H", 0.1667, 0.1667, 0.2531], ["H", 0.3333, 0.5, 0.2531], ["H", 0.5, 0.8333, 0.2531], ["H", 0.6667, 0.6667, 0.2531], ["H", 0.6667, 0.1667, 0.2531], ["H", 0.8333, 0.5, 0.2531], ["H", 0.0, 0.8333, 0.2531], ["H", 1.0, 0.3333, 0.2531], ["Si", 0.9493, 0.8471, 0.9395], ["Si", 0.4171, 0.3301, 0.6583], ["O", 0.626, 0.599, 0.921], ["O", 0.4385, 0.577, 0.7581], ["O", 0.6424, 0.0028, 0.7646], ["O", 0.602, 0.0189, 0.9559], ["Si", 0.43, 0.2166, 0.7604], ["Si", 0.1018, 0.1601, 0.9431], ["O", 0.5935, 0.7708, 0.7181], ["La", 0.2575, 0.7391, 0.9218], ["Si", 0.557, 0.0562, 0.8398], ["N", 0.902, 0.2031, 0.8672], ["Si", 0.612, 0.432, 0.7145], ["La", 0.8376, 0.5051, 0.6629], ["N", 0.8287, 0.4378, 0.7724], ["O", 0.1406, 0.3033, 0.7191], ["N", 0.9851, 0.9994, 0.957], ["O", 0.3093, 0.103, 0.7387], ["O", 0.8654, 0.8673, 0.7267], ["Si", 0.7206, 0.6823, 0.8941], ["N", 0.6824, 0.1918, 0.8154], ["O", 0.4055, 0.2028, 0.6379], ["Si", 0.2032, 0.0228, 0.7987], ["Si", 0.4244, 0.0617, 0.6437], ["Si", 0.1513, 0.6749, 0.715], ["O", 0.2344, 0.9722, 0.6915], ["O", 0.9125, 0.0075, 0.817], ["N", 0.7559, 0.2545, 0.6674], ["Si", 0.2533, 0.0354, 0.9214], ["N", 0.5664, 0.094, 0.6238], ["Si", 0.2665, 0.0133, 0.8605], ["Si", 0.7113, 0.5658, 0.9457], ["N", 0.294, 0.649, 0.7225], ["Si", 0.8838, 0.8166, 0.6477], ["Si", 0.854, 0.3062, 0.8827], ["N", 0.925, 0.7751, 0.8307], ["O", 0.7963, 0.5057, 0.9283], ["O", 0.9563, 0.9958, 0.8693], ["O", 0.162, 0.8054, 0.7335], ["Si", 0.5251, 0.1083, 0.9439], ["O", 0.7143, 0.3064, 0.8693], ["Si", 0.642, 0.1025, 0.6817], ["N", 0.3843, 0.0043, 0.9256], ["O", 0.1112, 0.8808, 0.9297], ["N", 0.5437, 0.153, 0.7625], ["N", 0.429, 0.4598, 0.6363], ["Si", 0.9806, 0.9436, 0.8389], ["La", 0.0514, 0.2589, 0.8256], ["O", 0.5156, 0.4641, 0.7984], ["O", 0.6963, 0.6004, 0.7096], ["Si", 0.8782, 0.6289, 0.8482], ["O", 0.6549, 0.2427, 0.9304], ["La", 0.9218, 0.6869, 0.7841], ["O", 0.3278, 0.7266, 0.7766], ["Si", 0.569, 0.0504, 0.7396], ["O", 0.6515, 0.7616, 0.8761], ["Si", 0.1663, 0.8535, 0.6672], ["O", 0.7082, 0.662, 0.7682], ["O", 0.1273, 0.291, 0.9619], ["Si", 0.5909, 0.0801, 0.7893], ["O", 0.2469, 0.0805, 0.8888], ["O", 0.2433, 0.637, 0.8792], ["O", 0.6425, 0.9645, 0.6701], ["O", 0.2419, 0.898, 0.7921], ["O", 0.0016, 0.8054, 0.6678], ["Si", 0.0577, 0.3112, 0.7468], ["O", 0.2166, 0.4515, 0.6717], ["O", 0.484, 0.1475, 0.9746], ["O", 0.6763, 0.1069, 0.7146], ["O", 0.9149, 0.3034, 0.7354], ["Si", 0.2806, 0.9628, 0.7231], ["O", 0.5055, 0.3346, 0.8438], ["N", 0.5143, 0.3856, 0.7448], ["O", 0.1588, 0.71, 0.6813], ["Si", 0.4065, 0.3323, 0.8175], ["O", 0.2837, 0.3529, 0.8282], ["Si", 0.9211, 0.0953, 0.8902], ["O", 0.2799, 0.2617, 0.6784], ["O", 0.4308, 0.0756, 0.8519], ["O", 0.8691, 0.7999, 0.9085], ["Si", 0.3234, 0.8184, 0.8027], ["O", 0.4192, 0.943, 0.7257], ["Si", 0.6662, 0.4129, 0.8541], ["Si", 0.4413, 0.7035, 0.7042], ["Si", 0.7411, 0.2165, 0.6336], ["Si", 0.1735, 0.6935, 0.8582], ["O", 0.5963, 0.971, 0.8624], ["Si", 0.816, 0.3742, 0.9352], ["Si", 0.3435, 0.546, 0.6492], ["O", 0.8407, 0.1437, 0.6251], ["O", 0.4819, 0.0721, 0.6758], ["Si", 0.3067, 0.5998, 0.7573], ["N", 0.4593, 0.6877, 0.6704], ["O", 0.2103, 0.8501, 0.8685], ["O", 0.1133, 0.2655, 0.6244], ["O", 0.0177, 0.1937, 0.7698], ["N", 0.6068, 0.4571, 0.9704], ["N", 0.8307, 0.665, 0.6295], ["N", 0.7393, 0.5727, 0.8711], ["Si", 0.6488, 0.9227, 0.9372], ["O", 0.0514, 0.168, 0.9116], ["O", 0.5475, 0.3774, 0.682], ["Si", 0.7408, 0.7667, 0.7072], ["O", 0.8576, 0.372, 0.9687], ["O", 0.1592, 0.4611, 0.7625], ["O", 0.0629, 0.9559, 0.7795], ["O", 0.2845, 0.6062, 0.6259], ["N", 0.7577, 0.8029, 0.6718], ["O", 0.9955, 0.5531, 0.7227], ["Si", 0.1567, 0.2965, 0.6856], ["Si", 0.6243, 0.8204, 0.6579], ["N", 0.4866, 0.9455, 0.811], ["N", 0.8167, 0.3779, 0.618], ["Si", 0.6284, 0.8882, 0.8867], ["O", 0.5178, 0.8325, 0.9137], ["O", 0.9657, 0.3943, 0.8141], ["N", 0.7634, 0.9976, 0.9087], ["N", 0.2594, 0.9132, 0.6364], ["O", 0.7372, 0.3931, 0.7167], ["N", 0.8526, 0.7103, 0.9608], ["N", 0.1665, 0.0277, 0.8339], ["O", 0.2502, 0.1561, 0.9407], ["O", 0.2995, 0.685, 0.9621], ["O", 0.2284, 0.7065, 0.826], ["Si", 0.5521, 0.5294, 0.7677], ["La", 0.8532, 0.9606, 0.7696], ["O", 0.0062, 0.1784, 0.6726], ["Si", 0.8627, 0.4156, 0.7396], ["N", 0.9277, 0.3749, 0.9122], ["Si", 0.8159, 0.3724, 0.8064], ["O", 0.0037, 0.6047, 0.86], ["O", 0.6204, 0.8085, 0.6249], ["N", 0.9584, 0.9774, 0.6305], ["Si", 0.9815, 0.1374, 0.6394], ["N", 0.3476, 0.1921, 0.7924], ["N", 0.7821, 0.4843, 0.8259], ["O", 0.6654, 0.8289, 0.9604]]}, "definitions": "The barrier for holes is the channel's valence edge less the insulator's, and that for electrons is the insulator's conduction edge less the channel's. By our own rule, the glass's valence edge passes over one filled level for every 20 anions, which in oxides usually puts it 0.2 to 0.7 eV under the highest, and with nitrogen can put it further. Its conduction edge passes over up to as many empty levels that are spread over fewer than ten atoms.", "run_times": ["r²SCAN and HSE06 on the channel's crystal (4 atoms): 11 s on 16 vCPUs (Intel Xeon).", "melt, quench and vibrations of the glass with PET-MAD, 6 runs (116 atoms): 2,713 to 3,152 s each on 4 vCPUs (AMD EPYC).", "r²SCAN relaxation of the glass in the DFT code, 6 runs (116 atoms): 167 to 418 s each on 16 vCPUs (AMD EPYC, Intel Xeon).", "levels of the glass in the DFT code, once with HSE06 and twice with dielectric-dependent PBE0, 6 runs (116 atoms): 195 to 285 s each on 16 vCPUs (AMD EPYC).", "melt and quench of the insulator on the channel with PET-MAD, 10 runs (305 atoms): 1,014 to 4,996 s each on 16 vCPUs (AMD EPYC, Intel Xeon).", "r²SCAN relaxation of the stack in the DFT code, 10 runs (395 atoms): 495 to 1,679 s each on 16 vCPUs (AMD EPYC, Intel Xeon)."]}